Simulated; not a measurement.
{"step": "H in the O vacancy → the vacancy + H on a nearby anion, in a cell of charge +1", "site": "a vacancy of O", "place": "0.7 Å into the amorphous HfO₂ from interface 2, amorphous InGaZnO₄ over amorphous HfO₂", "stack": "amorphous HfO₂ on amorphous InGaZnO₄", "series": ["the reactions of one O vacancy (at O204, a vacancy of O) in a stack of amorphous HfO₂ on amorphous InGaZnO₄, by the reagent", "the step H in the O vacancy → the vacancy + H on a nearby anion, in a cell of charge +1, at the O vacancy of amorphous HfO₂ in a stack of amorphous HfO₂ on amorphous InGaZnO₄, by its depth at interface 2, amorphous InGaZnO₄ over amorphous HfO₂", "H in the O vacancy → the vacancy + H on a nearby anion, in a cell of charge +1, at the vacancy that O204 leaves in a stack of amorphous HfO₂ on amorphous InGa₃Zn₂O₈, and in stacks made from the same glass, by the channel's share of In among In and Ga"], "model": "The clean cell has 260 atoms and is 11.0 × 11.0 Å in the plane. It repeats 14 Å of amorphous InGaZnO₄ and 12 Å of amorphous HfO₂, with no vacuum. The periodic stack has 14 Å of amorphous InGaZnO₄ and 12 Å of amorphous HfO₂, with two abrupt interfaces and no hydrogen. Both glasses were melted and quenched together, with walls to keep their cations from mixing, on the learned potential NEP89, and then annealed on the learned potential PET-MAD, while a restraint kept the layers from polarising along the normal. This one was chosen from 8 that r²SCAN relaxed, by their energies, gaps, built-in fields and odd coordinations. r²SCAN aged it by keeping whichever of 280 local disturbances lowered it, and relaxed its atoms and its period at a fixed area. It is one model of many possible local structures.", "method": "Plane-wave PAW DFT in our DFT code, with waves that fade out about a cutoff of 510 eV and end at 561, the one k-point (¼, ¼, ¼) and 0.01 eV of Gaussian smearing. A model of springs sketched routes for this step, with its possible partners and the sides from which they meet. A learned potential followed those, and proposed 4 routes. The meta-GGA r²SCAN took a single point at each one's top, and relaxed the ends of each, with all atoms free in a fixed lattice. It ran a climbing-image nudged elastic band of five inner images on 3 of them, and the one with about the lowest top is given, with a preference for the named bonds and for low ends. The screened hybrid HSE06 then relaxed that route's ends and band again. The values in the double range-separated hybrid HISS are single points on HSE06's structures. A charge's periodic images are removed by this study's own solution of Komsa and Pasquarello's model for layered dielectrics. A band edge is the bulk's in the same functional, lined up by the potential in its layer. Every functional's start, top and end were solved with a search for lower electronic states. This is one step at one site of one model, and another mechanism can be lower. The energies have no vibrations, tunnelling or temperature.", "known_errors": "Against 10 measured activation energies of H₂'s reaction with dangling bonds and of the H's loss, with zero-point terms, HSE06 was 0.35 eV off on average (16% of their size). That missed our marks, but beat predicting no change between like cases. The others' mean misses were: HISS 0.36 eV (17%), r²SCAN 0.39 eV (18%). At the Si and Ge of a channel, its barriers counted from H₂ in the gas were on average 0.33 eV too low (21%), and its energies to free an H atom 0.48 eV too high (18%). Some of the measured barriers count from H₂ dissolved in the oxide, which could move that first error by 0.1 eV (6%) either way. Those are all in Si, SiGe, SiC or SiO₂, and no other material's, passivant's or step's energy was checked. In 162 cases drawn at random, a wider search from another seed found a top over 0.1 eV lower in r²SCAN for 11, by up to 1.05 eV (65% of its barrier). In 124 cases, VASP's r²SCAN barrier on the same structures differed by 0.01 eV on average (0.9%).", "conventions": "The reaction energy is the end's less the start's. Each is this route's own local minimum, with the reactants or the products side by side, and their lowest form can lie well under it. Atoms keep their numbers in the clean stack, but for added ones and the site's own H, which follow those, and z runs across the layers. Each near atom is given in one periodic image, so a bond may cross the cell's edge. An IAO charge is an atom's charge in our DFT code's intrinsic atomic orbitals. This thin cell's gap is wider than the bulk's, so it can hold a carrier on atoms that it would leave in a thick layer.", "bonds_in_HSE06": {"broken": ["Zn50–O125", "Zn52–O96", "Zn53–O99", "Zn53–H261", "Hf145–H261", "Hf162–H261"], "formed": ["Zn53–Hf145", "O125–H261"]}, "barrier_eV": {"HSE06": 1.93, "HISS": 2.09, "r²SCAN": 1.93}, "reverse_barrier_eV": {"HSE06": 0.51, "HISS": 0.56, "r²SCAN": 0.43}, "reaction_energy_eV": {"HSE06": 1.42, "HISS": 1.52, "r²SCAN": 1.5}, "agreement_of_the_functionals": {"spread_of_the_barrier": "0.16 eV, or 8% of HSE06's barrier", "all_give_the_reaction_energy_one_sign": true}, "paths": {"HSE06": {"distance_along_it_angstrom": [0.0, 0.69, 1.37, 2.09, 2.68, 3.46, 4.08], "uncorrected_energy_eV": [0.0, 0.09, 0.58, 1.94, 1.72, 1.55, 1.43], "lengths_angstrom": {"Zn50–O125": [2.22, 2.24, 2.24, 2.43, 2.38, 2.49, 2.58], "Zn52–O96": [2.2, 2.52, 2.66, 2.68, 2.67, 2.63, 2.65], "Zn53–O99": [2.2, 2.43, 2.66, 2.69, 2.67, 2.6, 2.58], "Zn53–Hf145": [3.42, 3.33, 3.24, 3.04, 2.94, 2.9, 2.91], "Zn53–H261": [1.7, 1.66, 1.59, 1.86, 2.17, 2.6, 2.87], "O125–H261": [2.69, 2.57, 2.09, 1.24, 0.99, 0.98, 1.0], "Hf145–H261": [2.18, 2.28, 2.74, 3.06, 3.55, 4.16, 4.4], "Hf162–H261": [2.22, 2.19, 2.12, 2.12, 2.33, 2.56, 2.62]}}, "r²SCAN": {"distance_along_it_angstrom": [0.0, 0.64, 1.22, 1.88, 2.46, 3.14, 3.7], "uncorrected_energy_eV": [0.0, 0.12, 0.69, 1.93, 1.77, 1.58, 1.5], "lengths_angstrom": {"Zn50–O125": [2.22, 2.22, 2.24, 2.4, 2.4, 2.5, 2.59], "Zn52–O96": [2.18, 2.25, 2.31, 2.32, 2.34, 2.46, 2.62], "Zn53–O99": [2.23, 2.62, 2.73, 2.74, 2.71, 2.64, 2.58], "Zn53–Hf145": [3.39, 3.31, 3.19, 3.01, 2.93, 2.9, 2.9], "Zn53–H261": [1.68, 1.61, 1.58, 1.87, 2.22, 2.66, 2.89], "O125–H261": [2.7, 2.48, 2.01, 1.23, 1.0, 0.99, 1.01], "Hf145–H261": [2.18, 2.55, 2.91, 3.15, 3.64, 4.19, 4.42], "Hf162–H261": [2.23, 2.17, 2.11, 2.14, 2.33, 2.57, 2.62]}}}, "hydrogen's_vibrations_in_r²SCAN": {"moving_atoms_with_all_others_held": ["H261"], "harmonic_modes_per_cm": {"start": [798, 1026, 1496], "top": ["1043i", 950, 1397], "end": [1051, 1212, 2705]}, "zero_point_energy_to_add_eV": {"barrier": {"H": -0.06, "D": -0.043}, "reverse_barrier": {"H": -0.162, "D": -0.115}, "reaction_energy": {"H": 0.102, "D": 0.072}}}, "rates": {"about": "Estimates as (kT/h) exp(−barrier/kT), with any zero-point term above, and with no entropy or tunnelling. They are for atoms that already lie as at that end, so the supply of a reactant isn't in them. A barrier under 0.15 eV has none, nor has a path with no top between its ends, or an end that is held or that lies over a dip. The isotope ratio is from the harmonic partition functions of the modes above. An error of 0.1 eV is a factor of 18 at 125 °C, and of 6 at 400 °C.", "forward at 125 °C": {"log10_per_second": {"HSE06": -10.8, "HISS": -12.8, "r²SCAN": -10.8}, "spread_in_decades": 2.0, "rate_over_that_with_D_for_every_moving_H": 1.8}, "forward at 400 °C": {"log10_per_second": {"HSE06": -0.9, "HISS": -2.1, "r²SCAN": -0.9}, "spread_in_decades": 1.2, "rate_over_that_with_D_for_every_moving_H": 1.6}, "reverse at 125 °C": {"log10_per_second": {"HSE06": 8.5, "HISS": 7.9, "r²SCAN": 9.5}, "spread_in_decades": 1.6, "rate_over_that_with_D_for_every_moving_H": 4.0}, "reverse at 400 °C": {"log10_per_second": {"HSE06": 10.5, "HISS": 10.2, "r²SCAN": 11.1}, "spread_in_decades": 0.9, "rate_over_that_with_D_for_every_moving_H": 2.3}}, "electrons_in_HSE06": {"gap of amorphous InGaZnO₄, eV": 2.62, "start": {"iao_charges": {"H261": -0.43, "Zn53": 1.49, "Hf145": 1.52, "Hf162": 1.5, "O125": -0.91}}, "top": {"iao_charges": {"H261": 0.02, "Zn53": 1.21, "Hf145": 1.42, "Hf162": 1.39, "O125": -0.89}, "localised orbitals over the valence edge of amorphous InGaZnO₄": [{"eV": 2.08, "spin": "both", "filling": 1.0, "largest_shares": {"H261": 0.21, "Zn53": 0.2, "O125": 0.16, "Hf145": 0.06}}, {"eV": 5.71, "spin": "both", "filling": 0.0, "largest_shares": {"Hf145": 0.15, "Hf162": 0.06, "Hf141": 0.05, "Hf150": 0.04}}]}, "end": {"iao_charges": {"H261": 0.33, "Zn53": 1.08, "Hf145": 1.3, "Hf162": 1.33, "O125": -0.81}, "localised orbitals over the valence edge of amorphous InGaZnO₄": [{"eV": 2.37, "spin": "both", "filling": 1.0, "largest_shares": {"Zn53": 0.35, "Hf145": 0.12, "Hf162": 0.1, "O219": 0.06}}, {"eV": 5.71, "spin": "both", "filling": 0.0, "largest_shares": {"Hf145": 0.13, "Hf162": 0.07, "Hf150": 0.04, "Hf141": 0.04}}]}}, "ends_in_HSE06": {"start": [{"atom": "H261", "bonds_angstrom": {"Zn53": 1.703, "Hf145": 2.181, "Hf162": 2.22}, "bond_angles_degrees": [108.9, 109.7, 122.8]}, {"atom": "Zn53", "bonds_angstrom": {"H261": 1.703, "O110": 1.92, "O94": 1.934, "O99": 2.199}, "bond_angles_degrees": [83.3, 89.5, 114.1, 116.2, 122.1, 122.7]}, {"atom": "Hf145", "bonds_angstrom": {"O184": 2.014, "O219": 2.09, "O224": 2.098, "O258": 2.13, "O225": 2.163, "H261": 2.181, "O67": 2.319}}, {"atom": "Hf162", "bonds_angstrom": {"O256": 2.005, "O247": 2.081, "O219": 2.085, "O125": 2.086, "H261": 2.22, "O99": 2.225, "O106": 2.392}}, {"atom": "O125", "bonds_angstrom": {"Hf162": 2.086, "In39": 2.156, "Zn50": 2.222, "Hf155": 2.373}, "bond_angles_degrees": [85.1, 85.9, 91.5, 121.8, 132.3, 142.5]}], "end": [{"atom": "H261", "bonds_angstrom": {"O125": 1.004}}, {"atom": "Zn53", "bonds_angstrom": {"O110": 2.026, "O94": 2.091, "O67": 2.249, "Hf145": 2.905, "Hf162": 2.946}}, {"atom": "Hf145", "bonds_angstrom": {"O184": 2.0, "O219": 2.104, "O224": 2.123, "O258": 2.142, "O225": 2.189, "O67": 2.457, "Zn53": 2.905}}, {"atom": "Hf162", "bonds_angstrom": {"O247": 2.016, "O256": 2.032, "O219": 2.069, "O125": 2.181, "O99": 2.243, "O106": 2.379, "Zn53": 2.946}}, {"atom": "O125", "bonds_angstrom": {"H261": 1.004, "In39": 2.156, "Hf162": 2.181, "Hf155": 2.719}, "bond_angles_degrees": [84.7, 93.9, 104.5, 118.6, 125.1, 130.9]}]}, "near_atoms_in_HSE06_angstrom": {"start": {"H261": [0.25, 0.74, -0.66], "O125": [0.05, -1.81, 0.17], "Zn53": [-0.97, 1.75, -0.04], "Hf162": [-0.68, -1.03, -1.63], "In39": [1.81, -1.01, 1.12], "O99": [-2.27, 0.04, -0.52], "O225": [2.7, 0.3, -0.32], "O219": [0.75, -0.06, -2.8], "O110": [-0.67, 2.33, 1.76], "Hf145": [1.86, 1.48, -1.93], "Zn46": [-2.62, -1.01, 1.13], "O96": [-1.29, -0.63, 2.53], "Zn50": [-0.59, -2.41, 2.21], "O67": [0.68, 3.24, -1.01], "Zn49": [-1.65, 1.17, 3.07], "O256": [-1.76, -2.72, -1.67], "O94": [-1.94, 2.82, -1.33], "O106": [0.63, -2.96, -2.18], "O61": [2.96, -2.26, -0.29], "O70": [1.39, -2.19, 2.84], "O247": [-1.72, -0.64, -3.39], "O238": [-2.66, -2.94, 0.58], "O230": [-0.16, -4.18, 1.59], "Hf155": [-0.57, -4.01, -0.46], "Zn52": [0.31, -0.59, 4.03]}, "top, those over 0.1 Å from the start": {"H261": [0.0, 0.0, 0.0], "O125": [0.06, -1.21, 0.24], "Zn53": [-0.63, 1.73, -0.22], "Hf162": [-0.79, -0.96, -1.71], "In39": [1.91, -0.97, 1.22], "O99": [-2.51, -0.14, -0.65], "Zn46": [-2.7, -1.05, 1.05], "O96": [-1.64, -0.75, 2.66], "Zn50": [-0.56, -2.3, 2.32], "Zn49": [-1.65, 1.13, 2.97], "O106": [0.58, -2.98, -2.09], "O70": [1.37, -2.03, 2.97], "O230": [0.01, -3.86, 1.41], "Hf155": [-0.65, -4.08, -0.52], "Zn52": [0.52, -0.54, 4.23]}, "end, those over 0.1 Å from the start": {"H261": [-0.49, -0.96, 0.87], "O125": [0.09, -1.46, 0.22], "Zn53": [-0.56, 1.65, -0.32], "Hf162": [-0.7, -0.92, -1.74], "In39": [1.93, -0.92, 1.2], "O99": [-2.44, -0.09, -0.6], "O219": [0.79, -0.08, -2.91], "O110": [-0.6, 2.28, 1.6], "Zn46": [-2.78, -1.08, 1.06], "O96": [-1.27, -0.64, 2.24], "Zn50": [-0.57, -2.42, 2.52], "O67": [0.66, 3.42, -1.01], "Zn49": [-1.65, 1.14, 2.82], "O106": [0.59, -2.89, -2.08], "O70": [1.38, -2.03, 2.96], "O230": [-0.11, -3.98, 1.55], "Zn52": [0.54, -0.51, 4.17]}}, "other_routes_in_r²SCAN": ["Its top lies 0.01 eV over the given one's.", "Its top lies 0.19 eV over the given one's.", "Its end relaxed to the start's bonds, or most of the way."], "run_times": ["r²SCAN relaxation in our DFT code (260 atoms): 120 s on 16 vCPUs (AMD EPYC).", "r²SCAN single point with a search for lower states in our DFT code, 4 runs (260 atoms): 162 to 338 s each on 32 vCPUs (AMD EPYC, Intel Xeon).", "sketches of the reaction's routes from a model of springs: 5 s on 2 vCPUs (AMD EPYC).", "searches for saddles and their ends with a learned potential, and not DFT (260 atoms): 30 s on one shared H100.", "r²SCAN single point in our DFT code, 4 runs (260 atoms): 69 to 96 s each on 16 vCPUs (AMD EPYC, Intel Xeon).", "r²SCAN relaxation of a reaction's end in our DFT code, 8 runs (260 atoms): 161 to 524 s each on 16 vCPUs (AMD EPYC, Intel Xeon).", "r²SCAN elastic band in our DFT code, 3 runs (260 atoms): 1,094 to 1,206 s each on 32 vCPUs (Intel Xeon).", "HSE06 relaxation in our DFT code (260 atoms): 395 s on 32 vCPUs (AMD EPYC).", "HSE06 single point with a search for lower states in our DFT code (260 atoms): 70 s on one H100.", "HSE06 relaxation of a reaction's end in our DFT code, 2 runs (260 atoms): 19 to 22 s each on one H200.", "HSE06 elastic band in our DFT code (260 atoms): 167 s on one H200.", "HSE06 single point with a search for lower states in our DFT code, 3 runs (260 atoms): 60 to 71 s each on one H200.", "HISS single point with a search for lower states in our DFT code, 4 runs (260 atoms): 78 to 98 s each on one H200.", "r²SCAN displacements of hydrogen in our DFT code, 3 runs (260 atoms): 260 to 398 s each on 16 vCPUs (AMD EPYC, Intel Xeon)."]}